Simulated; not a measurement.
{"material": "amorphous Al₅₆Si₄₄ oxide", "family": "silicate glasses and oxynitrides", "design": {"base": "Si", "second": "Al", "second_percent": 56, "third": null, "third_percent": 0, "fourth": null, "fourth_percent": 0, "nitrogen": 0}, "nominal_atomic_percent": {"Al": 20.59, "O": 63.24, "Si": 16.18}, "method": "One cell of this glass, which learned potentials quenched from the melt and DFT then relaxed. One cell's values scatter about the glass's. Springs kept the hot anions from pairing. So fast a quench leaves more disorder than a real glass has, and the composition may really crystallise or unmix. VASP then calculated the cells in r²SCAN+rVV10 at one k-point, without spin. A cell counts as relaxed if no force is over 0.15 eV/Å. A learned potential proposes how the ions follow a strain or a field, and directions in which it slides are pinned. That can leave one cell's modulus a fifth too high. The moduli are Voigt's averages, an upper bound. Neighbours are counted within 1.32 times the cation's usual distance to its three nearest anions, and their means are over the cations. The mean bond length averages each kind of bond's median. The formation energy is from the elements' crystals and molecules, whose runs had their own cutoff and k-meshes, with no correction. The electrons' responses are plain r²SCAN's. The spectrum is of independent electrons on a finer mesh, with the empty bands raised by HSE06's shift. Tauc's line is fitted where α is 30,000 to 200,000 per cm, and no gap is given where it ends well below the cells' lowest transitions. The index is at 633 nm, from ε∞ in a finite field, with that spectrum's dispersion.", "check_against_measurements": {"summary": "Against measurements on dense films and bulk glasses of oxides and oxynitrides, this method's mean error, and its root-mean-square error in a change, were: density 1% low and 5% (45 cases); Young's modulus 18% low and 21% (29 cases); index 1% high and 3% (34 cases); dielectric constant κ 3% low and 37% (76 cases); Tauc gap 13% low and 23% (31 cases, and 1 with no value). Over amorphous materials of all sorts, they were 1% high and 2% for 50 bond lengths, and 1% high and 13% for 53 coordination numbers. No formation energy or thermal conductivity was compared.", "properties": {"density": {"bar": "met", "least_change_taken_as_resolved": "12%"}, "Young's modulus": {"bar": "missed, with an error in a change of 21% (23% among films), against a bar of 11% and 64% for predicting no change", "least_change_taken_as_resolved": "26%"}, "refractive index": {"bar": "missed, with an error in a change of 4.1% among films, against a bar of 3.5% and 19% for predicting no change", "least_change_taken_as_resolved": "7%"}, "dielectric constant κ": {"bar": "missed, with an error in a change of 37% (45% among films), against a bar of 15% and 90% for predicting no change", "least_change_taken_as_resolved": "57%"}, "Tauc gap": {"bar": "missed, with an error in a change of 23%, against a bar of 9% and 39% for predicting no change", "least_change_taken_as_resolved": "26%"}, "mean bond length": {"bar": "missed, with an error in a change of 2.7% among films, against a bar of 2% and 22% for predicting no change", "least_change_taken_as_resolved": "4%"}, "mean coordination number": {"bar": "missed, with an error in a change of 13% (15% among films), against a bar of 10% and 69% for predicting no change", "least_change_taken_as_resolved": "17%"}}}, "atoms_in_the_cell": {"Al": 20, "O": 62, "Si": 16}, "density_g_per_cm3": 2.761, "youngs_modulus_gpa": 122.656, "mean_coordination": 4.222, "mean_bond_length_angstrom": 1.716, "formation_energy_ev_per_atom": -3.063, "static_dielectric_constant": 6.501, "refractive_index": 1.59, "tauc_gap_ev": 6.318, "bulk_modulus_gpa": 91.159, "shear_modulus_gpa": 48.072, "electronic_dielectric_constant": 2.496, "hse06_gap_between_levels_at_gamma_ev": 5.899, "failures": [], "structure_from_the_learned_potential": {"cubic_cell_side_angstrom": 10.616, "positions_angstrom": {"Al": [[3.972, 7.605, 6.556], [8.361, 8.179, 10.373], [8.755, 0.738, 10.383], [10.013, 4.021, 3.576], [4.755, 1.842, 9.901], [2.924, 5.651, 4.371], [5.707, 7.382, 4.157], [0.157, 1.161, 8.095], [1.373, 1.176, 10.548], [2.094, 5.22, 0.736], [7.398, 5.599, 1.995], [9.914, 6.679, 1.91], [6.521, 8.977, 7.883], [3.279, 7.279, 9.336], [0.782, 9.113, 9.254], [5.845, 5.973, 7.547], [6.509, 9.885, 0.271], [7.231, 10.263, 3.52], [7.902, 5.331, 5.015], [0.236, 6.438, 9.621]], "O": [[7.68, 6.15, 6.558], [5.727, 7.712, 6.909], [3.673, 9.833, 1.525], [3.419, 4.131, 4.998], [6.972, 6.239, 3.773], [2.171, 0.623, 5.62], [3.152, 1.213, 10.291], [7.299, 3.748, 4.959], [1.052, 3.866, 3.201], [0.422, 9.348, 5.133], [9.742, 4.995, 5.115], [6.075, 9.07, 4.182], [9.554, 1.826, 7.141], [3.083, 5.827, 2.611], [0.635, 4.424, 7.181], [6.808, 1.283, 3.853], [2.732, 8.774, 6.455], [1.603, 4.947, 9.533], [7.829, 0.871, 8.904], [4.968, 2.059, 8.225], [8.903, 7.808, 5.069], [6.168, 10.005, 2.009], [4.426, 1.911, 5.782], [2.617, 3.636, 1.164], [0.864, 10.168, 7.659], [2.898, 2.03, 3.402], [8.317, 7.052, 1.127], [8.892, 9.905, 3.58], [5.702, 5.821, 1.503], [4.22, 6.809, 4.977], [0.584, 6.178, 0.807], [9.147, 2.552, 3.576], [4.682, 7.847, 2.612], [9.144, 5.242, 2.626], [5.557, 10.272, 7.19], [1.79, 9.981, 10.405], [9.995, 8.151, 9.763], [3.058, 3.636, 7.577], [3.892, 8.87, 9.577], [6.937, 3.584, 2.485], [8.277, 9.838, 0.467], [5.396, 4.496, 6.73], [7.987, 3.465, 8.529], [5.601, 2.917, 0.277], [6.711, 5.772, 9.022], [1.203, 2.379, 8.859], [4.055, 10.419, 3.97], [10.389, 0.618, 9.768], [3.43, 6.451, 0.309], [10.222, 6.817, 7.012], [3.96, 6.475, 7.95], [0.996, 1.701, 1.525], [6.724, 8.586, 9.663], [9.371, 5.592, 9.306], [8.038, 1.853, 0.842], [5.209, 0.179, 10.273], [10.498, 7.873, 2.986], [1.569, 7.526, 9.016], [7.746, 4.456, 0.369], [1.518, 6.135, 5.272], [6.991, 1.774, 6.624], [8.226, 8.633, 7.525]], "Si": [[3.36, 1.105, 4.611], [4.296, 6.469, 1.725], [7.967, 4.849, 9.373], [7.027, 3.073, 0.933], [9.863, 8.774, 4.144], [8.088, 2.026, 7.78], [0.288, 5.604, 6.128], [4.733, 9.555, 2.746], [1.652, 3.87, 8.305], [8.739, 7.425, 6.633], [7.562, 2.689, 3.8], [4.106, 3.668, 6.342], [3.534, 10.138, 10.539], [5.528, 1.227, 6.998], [1.891, 2.777, 2.334], [1.571, 9.804, 6.149]]}}, "structure_relaxed_by_dft": {"cubic_cell_side_angstrom": 10.602, "positions_angstrom": {"Al": [[3.968, 7.592, 6.543], [8.349, 8.166, 10.363], [8.743, 0.734, 10.379], [10.004, 4.014, 3.574], [4.736, 1.842, 9.893], [2.92, 5.643, 4.36], [5.708, 7.367, 4.162], [0.154, 1.157, 8.078], [1.361, 1.174, 10.535], [2.098, 5.216, 0.734], [7.394, 5.586, 1.997], [9.906, 6.667, 1.906], [6.512, 8.964, 7.872], [3.277, 7.268, 9.319], [0.778, 9.096, 9.239], [5.846, 5.968, 7.538], [6.49, 9.865, 0.272], [7.219, 10.251, 3.512], [7.886, 5.316, 5.022], [0.244, 6.426, 9.605]], "O": [[7.672, 6.147, 6.557], [5.724, 7.701, 6.891], [3.659, 9.82, 1.534], [3.436, 4.125, 4.974], [6.97, 6.222, 3.772], [2.168, 0.632, 5.626], [3.136, 1.216, 10.288], [7.278, 3.737, 4.964], [1.063, 3.871, 3.208], [0.425, 9.337, 5.127], [9.721, 4.99, 5.108], [6.078, 9.054, 4.18], [9.538, 1.82, 7.123], [3.076, 5.822, 2.6], [0.623, 4.408, 7.168], [6.779, 1.282, 3.842], [2.736, 8.765, 6.447], [1.606, 4.941, 9.518], [7.816, 0.868, 8.898], [4.945, 2.054, 8.215], [8.895, 7.804, 5.052], [6.16, 9.991, 2.006], [4.422, 1.908, 5.773], [2.631, 3.634, 1.162], [0.856, 10.145, 7.651], [2.9, 2.016, 3.388], [8.309, 7.041, 1.128], [8.886, 9.918, 3.582], [5.703, 5.817, 1.491], [4.215, 6.797, 4.967], [0.588, 6.168, 0.803], [9.13, 2.548, 3.58], [4.679, 7.834, 2.613], [9.141, 5.23, 2.615], [5.54, 10.251, 7.18], [1.777, 9.965, 10.395], [9.978, 8.133, 9.746], [3.051, 3.633, 7.552], [3.886, 8.859, 9.564], [6.929, 3.593, 2.487], [8.259, 9.82, 0.469], [5.403, 4.49, 6.728], [7.964, 3.461, 8.513], [5.585, 2.92, 0.279], [6.709, 5.777, 9.017], [1.2, 2.373, 8.847], [4.047, 10.393, 3.984], [10.37, 0.619, 9.752], [3.429, 6.445, 0.301], [10.211, 6.815, 7.004], [3.962, 6.463, 7.937], [0.976, 1.718, 1.52], [6.714, 8.569, 9.648], [9.375, 5.568, 9.286], [8.026, 1.855, 0.845], [5.197, 0.185, 10.268], [10.491, 7.87, 2.972], [1.571, 7.513, 9.0], [7.742, 4.451, 0.369], [1.522, 6.122, 5.27], [6.973, 1.769, 6.613], [8.216, 8.639, 7.507]], "Si": [[3.356, 1.101, 4.608], [4.294, 6.462, 1.717], [7.962, 4.845, 9.361], [7.012, 3.075, 0.935], [9.856, 8.775, 4.13], [8.073, 2.02, 7.767], [0.283, 5.596, 6.121], [4.725, 9.538, 2.75], [1.65, 3.863, 8.29], [8.731, 7.426, 6.617], [7.542, 2.683, 3.8], [4.112, 3.667, 6.328], [3.521, 10.126, 10.531], [5.512, 1.221, 6.99], [1.894, 2.779, 2.329], [1.57, 9.793, 6.145]]}}, "run_times": ["melt and quench on the learned potential PET-MAD-S 1.6 (with VASP's single points, to correct its pressure), 5 runs (98 atoms): 3,526 to 5,509 s each on 4 vCPUs (AMD EPYC, Intel Xeon).", "r²SCAN+rVV10 relaxation in VASP, 6 runs (98 to 103 atoms): 179 to 412 s each on 16 vCPUs (AMD EPYC, Intel Xeon).", "r²SCAN response to a field in VASP, 4 runs (98 to 103 atoms): 482 to 956 s each on 16 vCPUs (AMD EPYC, Intel Xeon).", "r²SCAN+rVV10 force constants in VASP, 4 runs (98 to 103 atoms): 470 to 578 s each on 16 vCPUs (AMD EPYC).", "r²SCAN+rVV10 elastic constants in VASP, 6 runs (98 to 103 atoms): 525 to 834 s each on 16 vCPUs (AMD EPYC).", "HSE06 levels in VASP, 4 runs (98 to 103 atoms): 80 to 139 s each on 16 vCPUs (AMD EPYC, Intel Xeon).", "r²SCAN optical spectrum in VASP, 4 runs (98 to 103 atoms): 331 to 676 s each on 16 vCPUs (AMD EPYC, Intel Xeon).", "melt and quench on the learned potential PET-MAD-S 1.6 (103 atoms): 5,330 s on 4 vCPUs (AMD EPYC)."]}